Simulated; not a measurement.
{"film": "amorphous In–Ga–Zn oxide (In:Ga:Zn = 5:1:3)", "defect": "one added O", "series": "Added O atoms in amorphous In–Ga–Zn oxide (In:Ga:Zn = 5:1:3), from site to site", "method": "Plane-wave PAW DFT in our DFT code, at the one k-point (¼, ¼, ¼) and at the film's own fixed lattice. r²SCAN found the structures, with the middle of a smooth cutoff at 330 eV in the searches and then at 540 eV. HSE06, DD-PBE0 and HISS are single points at those structures, at 510 eV. DD-PBE0 has 1/ε∞ = 0.255 of exact exchange, by the film's calculated ε∞, and HISS is a double range-separated hybrid. An even number of electrons was relaxed without spin, and then tested for a lower magnetic state in r²SCAN, but in the hybrids only at a peroxide's saddles with a narrow gap. \"HSE06, relaxed\" is no single point, but has each structure converged again in HSE06. At each charge DFT relaxed starting structures about the site. Where a first round of those gave a form of the wanted sort, with an even number of electrons, a learned potential proposed more. The lowest form of that sort was taken, which needn't be the lowest in the cell. Where hops were searched, it then settled, step by step, into any lower minimum that it reaches with its charge kept, either over less than 0.2 eV or, if that minimum is no hop away, by a way no higher than its lowest hop. The film wasn't annealed about it. At −2 the added O is an oxide ion like the rest, and is taken to be the one that is left over when all O are matched to the perfect film's sites by the least movement. At 0 two O are bonded, as a peroxide. The first starts lay within about 3.5 Å of the chosen O, and were followed wherever they relaxed to. The charge −1, which has one hole within 4.2 Å of the added O, was searched from their forms. A single hole counts as trapped if two atoms have at least 0.45 of its spin in r²SCAN, by Hirshfeld's moments. r²SCAN tends to spread a hole, and to distort the film too little about it. It may find none where a hybrid would, and the hybrids' single points may bind one too weakly. That, or a missed form, would make the correlation energy U too low. So a hole was also relaxed in HSE06 directly, with the metals pushed back from one O near the defect, and the spin set there. It began from r²SCAN's lowest minimum, or from the form with no hole, and r²SCAN's starts may include its result. In \"HSE06, relaxed\", levels and comparisons between sites take the lower of the two forms, unless that hole went over 4.2 Å away. Where it's over 0.1 eV the lower, those comparisons leave out the other methods' values that involve this charge, as a film's means always do. They leave out those values in every method where HSE06's hole didn't stay at the defect, and r²SCAN's lies over 0.2 eV above one that spread or went elsewhere. A formation energy has the Fermi level at the same method's conduction edge, counts O from ½O₂ at rest, and has Kumagai and Oba's correction for a charge's images. A level (q/q′) is the Fermi level at which those charges' lowest forms tie. Unless they say otherwise, levels are counted from the same method's conduction edge in the perfect cell, with its atoms at rest, so a positive one is in the band. The valence edge is that cell's highest filled level, and a level under it means that the holes would rather be in the band. Two charges' forms may lie at different places, and what is calculated from both then includes the energy of that move. The edges are from a 2×2×2 mesh through Γ. Electrons that spread over more than a quarter of the atoms are the band's, and give no value. Atoms' charges and spins, lengths and harmonic wavenumbers are r²SCAN's, the last with all but the defect's own atoms held. A free energy adds the ideal gases, those atoms' modes and an O₂'s spin states, less the chosen O's three modes for each O of the film that those atoms include or replace, and no other change in the film's vibrations or edges. To see whether the glass itself had relaxed, each of r²SCAN's forms was undone and relaxed, which can miss a gain. A form one hop away wasn't, and may include one. It's the end of a hop that was recorded, and others may end lower. In, Ga and Zn count as bonded to O, F or N within 2.65, 2.35 and 2.5 Å, and to Cl within 0.35 more. Two anions are bonded within 2.1 Å, or 2.3 with Cl. A metal's count of O leaves out an added O₂. Its bond to O is broken or made if it passes that length by 0.15 Å on both sides. Coordinates are in Å from the middle of the defect's anions, or from the O that has most of a lone hole, as are a form's distances to the chosen site and to other forms. The film's change leaves out any atom that is added or taken out, with its bonds.", "film's_making": "The film is modelled by 6 cubic, periodic and stoichiometric cells of 168 atoms, with no surface and no hydrogen of their own. A learned potential cooled each from a melt, at 10 K/ps from 1,900 to 700 K, at no pressure. 2 more of this film's cells were dropped for beginning to crystallise. r²SCAN relaxed the cells to zero pressure, though a cube keeps a shear stress of about 1 GPa, and aged them: it put a vacancy (neutral, and +2) or a proton at each O, or a hydride beside each metal atom, relaxed, undid that and relaxed again, and kept any form that was over 0.04 eV lower with no O–O or metal–metal bond. A wider search can still find lower ones. A sputtered or ALD film isn't made so, and its structure may differ.", "known_errors": "At 30 sites of ten such defects in three compositions, r²SCAN's search was repeated with up to twice the starts and other random shakes. Of their 55 forms, 51 kept their energy within 0.05 eV. The other four differed by 0.3 to 0.5 eV (20 to 35% of r²SCAN's mean gap), two each way, so a search can miss a lower form. In cells four times as large, relaxed again in r²SCAN at the lower cutoff and with no new search, 55 formation energies moved by 0.13 eV, and 39 levels by 0.12 (root mean squares; both about 9% of that gap). Those of charged added O, of two holes and of two trapped electrons moved by up to 0.5. At the same structures, 16 r²SCAN levels differed in VASP by 0.04 eV, and 47 formation energies by 0.08 (root mean squares; 3 and 6% of that gap). From each method's conduction edge, 27 two-electron levels of added O, and of N, F or Cl in an O's place, lay on average 0.60 eV higher in r²SCAN than in the RPA with G₀W₀'s edge, and 0.42 higher in HSE06 (20 and 14% of G₀W₀'s gap). DD-PBE0's and HISS's differed from the RPA's by 2 and 4% of it (root mean squares).", "lab_check": "No energy or level of this defect in an amorphous film was compared with a measurement, so those and their trends with composition are unchecked. We found no sound measured energy of a peroxide of In, Ga or Zn. In crystals, the enthalpies of making Li₂O₂, SrO₂ and BaO₂ from their metals' oxides and O₂ were compared with measured ones, at 298 K and with r²SCAN's harmonic modes. HSE06's were too high by 0.29 eV for each added O (a root mean square; 49% of their size), which misses our bar of 0.2 eV, DD-PBE0's by 49%, HISS's by 41% and r²SCAN's by 27%. HSE06's changes between metals were off by 17% of the measured changes, within our bar of 50%. HSE06's gap of amorphous InGaZnO₄ is 21% under measured ones, and DD-PBE0's and HISS's are 8 to 9% over.", "cell": {"atoms": "In40 Ga8 Zn24 O96", "side_Å": 12.97, "film's_density_g/cm³": 6.31}, "site": "cell 5, site 83, an O that was chosen at random, apart from its cell's others", "cell's_gap_eV": {"r²SCAN": 0.99, "HSE06": 2.06, "DD-PBE0": 2.79, "HISS": 2.96, "HSE06, relaxed": 2.12}, "calculated_static_permittivity_in_the_correction": 14.3, "charges": [{"charge": "0", "starting_structures": "48", "it_is": "a peroxide ion", "bonds": ["O–O at 1.498 Å"], "its_anions": [{"atom": "O", "its_metals_(and_how_many_O_each_has)": "Zn at 2.02 Å (5 O), Zn at 2.03 Å (5 O), In at 2.40 Å (6 O)", "Bader_charge_e": -0.72}, {"atom": "O", "its_metals_(and_how_many_O_each_has)": "In at 2.13 Å (6 O), In at 2.14 Å (6 O)", "Bader_charge_e": -0.72}], "from_the_chosen_site_Å": 3.35, "film's_change": {"furthest_move": "O by 0.78 Å", "move_over_0.5_Å": "1 O", "bonds_broken": "2 Zn–O"}, "atoms_within_3.5_Å_xyz": "O 0.04 -0.19 -0.72; O -0.04 0.19 0.72; In 1.86 1.04 0.24; Zn 1.12 -1.89 -0.57; Zn -1.59 -1.05 -1.57; In -1.97 0.62 1.49; O 2.57 -0.86 0.44; O -2.93 -0.26 -0.15; O -0.21 -2.96 0.76; O 1.35 2.49 -1.16; O -1.69 2.59 0.36; O -0.09 -2.23 -2.31; Ga -0.51 -2.29 2.49; O -0.72 1.62 2.97", "its_own_atoms'_wavenumbers_cm⁻¹": [873, 546, 403, 335, 244, 188], "highest_filled_Kohn–Sham_level,_where_it's_over_the_valence_edge_and_lies_at_the_defect,_from_the_conduction_edge_eV": {"HSE06, relaxed": -1.87}, "formation_energy_eV": {"r²SCAN": 0.76, "HSE06": 0.89, "DD-PBE0": 0.88, "HISS": 0.76, "HSE06, relaxed": 0.87}, "to_add_for_a_free_energy_eV": {"against": "0.2 bar of O₂"}}, {"charge": "−1", "starting_structures": "9", "its_anions": [{"atom": "O", "its_metals_(and_how_many_O_each_has)": "Ga at 2.01 Å (6 O), Zn at 2.02 Å (5 O), In at 2.12 Å (6 O), In at 2.14 Å (6 O)", "Bader_charge_e": -1.28}], "atoms_with_at_least_0.1_of_the_hole's_spin": [{"atom": "O", "its_metals_(and_how_many_O_each_has)": "Ga at 1.91 Å (6 O), Zn at 1.92 Å (5 O), In at 2.11 Å (6 O)", "Bader_charge_e": -1.06, "spin": 0.42, "is_the_defect's_own_atom": false}, {"atom": "O", "its_metals_(and_how_many_O_each_has)": "Zn at 1.95 Å (4 O), Zn at 2.02 Å (5 O), Zn at 2.08 Å (5 O), Ga at 2.10 Å (6 O)", "Bader_charge_e": -1.12, "spin": 0.34, "from_the_first_Å": 2.29, "is_the_defect's_own_atom": false}], "from_the_chosen_site_Å": 3.18, "film's_change": {"furthest_move": "In by 1.60 Å", "move_over_0.5_Å": "1 In and 3 O", "bonds_broken": "4 In–O and 2 Zn–O", "bonds_made": "2 In–O and 1 Zn–O"}, "atoms_within_3.5_Å_xyz": "O 0.00 0.00 0.00; Ga 0.04 1.83 0.83; Zn 1.56 -0.26 -1.25; In -0.23 -2.03 0.56; In -1.39 0.27 -1.61; O -1.32 2.20 -0.47; O -0.77 -1.94 -1.61; O 2.23 -1.60 0.48; O 1.17 1.20 2.24; O 1.45 2.42 -0.31; O -1.11 1.12 2.44; O 0.68 1.00 -2.64; O -2.24 -1.71 1.10; Zn 0.24 -0.19 3.18; Zn -2.56 -0.11 2.01; O 0.45 -2.10 2.60; O 1.87 -2.02 -2.14", "formation_energy_eV": {"r²SCAN": 0.29, "HSE06": 0.58, "DD-PBE0": 0.26, "HISS": 0.12, "HSE06, relaxed": 0.53}, "of_which_the_images'_correction_in_r²SCAN_eV": 0.04, "the_hole_as_it_relaxed_in_HSE06_directly,_with_that_method's_lengths_and_spins": {"its_anions": [{"atom": "O", "its_metals_(and_how_many_O_each_has)": "Ga at 2.02 Å (6 O), Zn at 2.03 Å (5 O), In at 2.12 Å (6 O), In at 2.14 Å (6 O)"}], "atoms_with_at_least_0.1_of_the_hole's_spin": [{"atom": "O", "its_metals_(and_how_many_O_each_has)": "Ga at 1.91 Å (6 O), Zn at 1.94 Å (5 O), In at 2.13 Å (6 O)", "spin": 0.51, "is_the_defect's_own_atom": false}, {"atom": "O", "its_metals_(and_how_many_O_each_has)": "Zn at 1.98 Å (4 O), Zn at 2.03 Å (5 O), Zn at 2.08 Å (5 O), Ga at 2.09 Å (6 O)", "spin": 0.35, "from_the_first_Å": 2.22, "is_the_defect's_own_atom": false}], "from_the_chosen_site_Å": 3.18, "from_the_other_charges'_forms_Å": {"0": 3.7, "−2": 0.0}, "film's_change": {"furthest_move": "In by 1.61 Å", "move_over_0.5_Å": "1 In and 3 O", "bonds_broken": "4 In–O and 2 Zn–O", "bonds_made": "2 In–O and 1 Zn–O"}, "formation_energy_eV": {"HSE06, relaxed": 0.52}}}, {"charge": "−2", "starting_structures": "39", "it_is": "an oxide ion", "its_anions": [{"atom": "O", "its_metals_(and_how_many_O_each_has)": "Zn at 2.01 Å (5 O), Ga at 2.02 Å (6 O), In at 2.11 Å (6 O), In at 2.12 Å (6 O)", "Bader_charge_e": -1.28}], "from_the_chosen_site_Å": 3.18, "film's_change": {"furthest_move": "In by 1.60 Å", "move_over_0.5_Å": "1 In and 5 O", "bonds_broken": "5 In–O and 4 Zn–O", "bonds_made": "5 In–O and 1 Zn–O"}, "atoms_within_3.5_Å_xyz": "O 0.00 0.00 0.00; Zn 1.57 -0.25 -1.23; Ga 0.08 1.80 0.92; In -0.24 -2.01 0.58; In -1.39 0.28 -1.58; O -1.26 2.23 -0.45; O -0.78 -1.93 -1.60; O 2.20 -1.58 0.48; O 1.24 1.08 2.27; O 1.49 2.40 -0.27; O -1.30 1.22 2.29; O 0.71 1.03 -2.63; O -2.25 -1.70 1.13; Zn -0.02 -0.06 3.10; Zn -2.67 -0.08 1.95; O 0.45 -2.00 2.64; O 1.87 -1.99 -2.16", "its_own_atoms'_wavenumbers_cm⁻¹": [565, 487, 406], "highest_filled_Kohn–Sham_level,_where_it's_over_the_valence_edge_and_lies_at_the_defect,_from_the_conduction_edge_eV": {"r²SCAN": -0.62, "HSE06": -1.67, "DD-PBE0": -2.41, "HISS": -2.57}, "formation_energy_eV": {"r²SCAN": -0.37, "HSE06": -0.55, "DD-PBE0": -1.21, "HISS": -1.63}, "of_which_the_images'_correction_in_r²SCAN_eV": 0.18, "to_add_for_a_free_energy_eV": {"against": "0.2 bar of O₂"}}], "between_the_charges'_forms_in_r²SCAN_Å": {"0 and −1": 3.7, "0 and −2": 3.7, "−1 and −2": 0.0}, "levels_from_the_conduction_edge_eV": {"(0/−2)": {"r²SCAN": -0.57, "HSE06": -0.72, "DD-PBE0": -1.05, "HISS": -1.19}, "(0/−1)": {"r²SCAN": -0.47, "HSE06": -0.31, "DD-PBE0": -0.63, "HISS": -0.64, "HSE06, relaxed": -0.35}, "(−1/−2)": {"r²SCAN": -0.67, "HSE06": -1.13, "DD-PBE0": -1.47, "HISS": -1.75}}, "those_levels_over_the_valence_edge_eV": {"(0/−2)": {"r²SCAN": 0.42, "HSE06": 1.33, "DD-PBE0": 1.75, "HISS": 1.77}, "(0/−1)": {"r²SCAN": 0.52, "HSE06": 1.74, "DD-PBE0": 2.17, "HISS": 2.32, "HSE06, relaxed": 1.77}, "(−1/−2)": {"r²SCAN": 0.32, "HSE06": 0.92, "DD-PBE0": 1.32, "HISS": 1.21}}, "correlation_energy_U,_the_second_electron's_level_less_the_first's_eV": {"r²SCAN": -0.2, "HSE06": -0.82, "DD-PBE0": -0.84, "HISS": -1.11}, "stablest_of_these_charges_at_the_conduction_edge,_before_any_hop": {"r²SCAN": "−2", "HSE06": "−2", "DD-PBE0": "−2", "HISS": "−2"}, "those_methods_agree_on_it": true, "notes": ["At charge −1, the film doesn't go back once the defect is undone, but in r²SCAN stays 0.17 eV over where it began.", "At charge −2, relaxing in HSE06 led to another structure, with a move of 0.5 Å, so that has no value.", "At charge −2, the film doesn't go back once the defect is undone, but in r²SCAN stays 0.17 eV over where it began."], "note_on_the_runs": "A run of rough relaxations has up to four, with the time of all and the steps of the longest.", "run_times": ["rough r²SCAN relaxations of a search, in our DFT code, 37 runs (168 to 169 atoms): 154 to 1,197 s each on 4 vCPUs (AMD EPYC, Intel Xeon).", "relaxations with a learned potential, and not DFT, 2 runs (169 atoms): 7 to 9 s each on one shared H100.", "r²SCAN relaxation and single point, in our DFT code, 6 runs (168 to 169 atoms): 267 to 817 s each on 8 vCPUs (AMD EPYC, AMD EPYC 9755).", "single points in HSE06, DD-PBE0, HISS, with the search for lower states, in our DFT code, 3 runs (169 atoms): 38 to 128 s each on one H100.", "HSE06 relaxation and single point, in our DFT code, 3 runs (169 atoms): 23 to 55 s each on one H100.", "r²SCAN force constants by finite differences, in our DFT code, 3 runs (168 to 169 atoms): 375 to 803 s each on 8 vCPUs (AMD EPYC, AMD EPYC 9755).", "HSE06 relaxation and single point, in our DFT code, with no result as it stopped with an error: 3 s on one H100.", "HSE06 relaxation and single point, in our DFT code (169 atoms): 465 s on 16 vCPUs (AMD EPYC).", "the molecule O₂ in each method, in our DFT code (2 atoms): 43 s on one H200.", "rough r²SCAN relaxations of a search, in our DFT code (168 atoms): 63 s on 8 vCPUs (AMD EPYC).", "single points in HSE06, DD-PBE0, HISS, with the search for lower states, in our DFT code (168 atoms): 54 s on one H200.", "HSE06 relaxation and single point, in our DFT code (168 atoms): 24 s on one H200.", "single points in r²SCAN, HSE06, DD-PBE0, HISS, with the search for lower states, in our DFT code (168 atoms): 136 s on one H200.", "single points in HSE06, with the search for lower states, in our DFT code (168 atoms): 36 s on one H200."]}